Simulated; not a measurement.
{"formula": "ZrIrSn", "space_group": "P-62c", "property": "relaxed structure and ground state", "method": {"name": "r²SCAN+rVV10", "program": "dft", "spin_orbit_shift_from": {"band gap": "r²SCAN+rVV10+SOC", "formation energy": "r²SCAN+rVV10+SOC"}, "in_general": "The crystal is relaxed with density functional theory in a plane-wave PAW code, using r²SCAN+rVV10, with spin. That is r²SCAN, a meta-GGA functional, with the nonlocal rVV10 term for dispersion forces. DFT starts from a learned potential's guess (PET-MAD or PET-OMat) where that lies near the starting structure, and from the starting structure too where the guess goes far. A few collinear magnetic orders are tried wherever a moment survives, and the relaxation keeps the starting symmetry unless such an order lowers it. All this is at 0 K, for perfectly ordered crystals, without zero-point energy, spin–orbit coupling or a Hubbard U."}, "structure": {"cell": {"a": 7.325, "c": 7.371}, "sites": [["Zr", "6h", 0.0191, 0.4049, 0.25], ["Ir", "2b", 0, 0, 0.25], ["Ir", "4f", "1/3", "2/3", 0.5384], ["Sn", "6g", 0.7298, 0, 0]], "relaxed_in": "r²SCAN+rVV10", "starting_structure": "a calculated one from the Materials Project", "before_relaxation": {"space_group": "P-62c", "cell": {"a": 7.352, "c": 7.406}, "sites": [["Zr", "6h", 0.0189, 0.4045, 0.25], ["Ir", "2b", 0, 0, 0.25], ["Ir", "4f", "1/3", "2/3", 0.5385], ["Sn", "6g", 0.7296, 0, 0]]}}, "values": {"volume_Å3_per_atom": 19.03, "density_g_per_cm3": 11.7, "formation_energy_eV_per_atom": -0.849, "cohesive_energy_eV_per_atom": 6.53, "band_gap_eV": 0.0, "formation_energy_with_spin_orbit_eV_per_atom": -0.844, "band_gap_with_spin_orbit_eV": 0.0, "magnetic_order": "none"}, "notes_on_the_results": {"notes": ["Relaxed ZrIrSn: space group P-62c, 18 atoms in the primitive cell, 19.03 Å³ per atom, 11.70 g/cm³", "Neighbours: Zr has 5 Ir (2 at 2.83, 1 at 2.90 and 2 at 3.01 Å), 6 Sn (2 at 3.07, 2 at 3.09 and 2 at 3.22 Å) and 4 Zr (2 at 3.69 and 2 at 3.70 Å). Ir1 has 6 Sn at 2.70 Å and 3 Zr at 2.90 Å. Ir2 has 3 Sn at 2.72 Å, 6 Zr (3 at 2.83 and 3 at 3.01 Å) and 1 Ir at 3.12 Å. Sn has 4 Ir (2 at 2.70 and 2 at 2.72 Å) and 6 Zr (2 at 3.07, 2 at 3.09 and 2 at 3.22 Å). The shortest Sn–Sn distance is 3.43 Å.", "Formation energy: −0.849 eV per atom, from ω-Zr (space group P6/mmm, lower in r²SCAN+rVV10 than its usual form), fcc Ir (space group Fm-3m) and grey Sn (space group Fd-3m).", "Magnetism: no moments. No lower state came from starting with parallel spins.", "Band gap (r²SCAN+rVV10): none, so it is a metal. The density of states at the Fermi level, averaged over about 0.1 eV, is 0.42 per eV per atom.", "In r²SCAN+rVV10 it is a metal with spin–orbit coupling and without it. The coupling lowers the density of states at the Fermi level by 0.09 per eV per atom, to 0.33.", "In r²SCAN+rVV10 the coupling raises the formation energy by 0.005 eV per atom, to −0.844."]}, "run_times": {"this_calculation": ["The learned potential PET-MAD, first guess at the structure, which DFT may not use (18 atoms): 11 s on 4 vCPUs (AMD EPYC).", "r²SCAN+rVV10 single point, 2 runs (18 atoms): 19 s (5×5×5 k-mesh, light settings) and 29 s (48 k-points, spin-polarised) on 4 vCPUs (AMD EPYC).", "r²SCAN+rVV10 single point, 3 runs (18 atoms): from 13 s to 23 s (both of those: 5×5×5 k-mesh, spin-polarised, light settings) on 16 vCPUs, summing to 52 s.", "r²SCAN+rVV10 relaxation (18 atoms, 5×5×5 k-mesh, 6 steps): 53 s on 16 vCPUs (Intel Xeon).", "r²SCAN+rVV10 single point with band energies (18 atoms, 162 k-points, bands at 80 k-points): 31 s on 16 vCPUs (AMD EPYC).", "r²SCAN+rVV10 single point with density of states (18 atoms, 4×4×4 k-mesh, 8×8×8 k-mesh for the density of states): 17 s on 16 vCPUs (Intel Xeon).", "r²SCAN+rVV10+SOC single point with density of states (18 atoms, 4×4×4 k-mesh, 8×8×8 k-mesh for the density of states): 56 s on 16 vCPUs (AMD EPYC).", "Together these used 60 vCPU-minutes."]}}